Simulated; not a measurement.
{"formula": "Ba4Cu2Si21", "space_group": "Ama2", "property": "orbital make-up of the electronic states", "method": {"name": "r²SCAN, with Löwdin's projections of the states", "program": "our DFT code", "known_error": "In our tests on 61 crystals, our DFT code and VASP agreed within 0.05 eV on a centre and 1 point on a share nine times in ten, but another choice of orbitals often changes a share by 10 to 60% of itself, and typically moves a centre by 0.1 eV, or by 0.3 for an early metal's d and 0.7 for a metal's p."}, "notes": ["Our DFT code projects the states on free atoms' orbitals, made orthogonal by Löwdin's method, and our own script averages over energy, so counts and shares are approximate.", "A shell's centre is the mean energy of the middle 80% of its filled states, over all its element's atoms, and its marks are the means around their 10% and 90% points. Its count includes its share of the bonds, so a formally empty shell has one too.", "Energies are from the Fermi level, and states are counted down to −12 eV, or −17 for Ba 5p and Si 3p. A shell may have gaps between its marks, so its centre is a mean and needn't be a level. Weight in a distant band can pull a mark far out, and the centre too.", "Densities of states are of both spins, and are converged to about 5%, except beside narrow peaks and in dips. Those at the Fermi level are averaged over about 0.1 eV, so beside a steep edge they take in its tail.", "The rest of the states lies in shells that aren't named, such as most elements' outer s, or in no orbital, as between the atoms. Most metals' empty p shells aren't projected on, so their neighbours' counts and shares take in part of that weight.", "The empty d shell of Ba is projected on for the shares, and not for the counts.", "The d shell of Ba is wide enough to take in part of the neighbours' states, so its weight at the Fermi level can be too high.", "These states are calculated without spin–orbit coupling, which would split Ba 5p."], "values": {"filled_shells": {"Ba 5p": {"electrons_per_atom": 6.0, "centre_eV": -14.49, "lower_mark_eV": -14.7, "upper_mark_eV": -13.0}, "Cu 3d": {"electrons_per_atom": 9.7, "centre_eV": -3.66, "lower_mark_eV": -4.4, "upper_mark_eV": -2.5}, "Si 3p": {"electrons_per_atom": 3.0, "centre_eV": -4.25, "lower_mark_eV": -9.2, "upper_mark_eV": -1.5}}, "states_at_the_fermi_level_per_eV_per_atom": 0.17, "mean_states_per_eV_per_atom_in_ranges_from_the_fermi_level": {"−1.5 to 0 eV": 0.22, "−0.3 to 0 eV": 0.18, "0 to 0.3 eV": 0.3, "0 to 1.5 eV": 0.46}, "shares_at_the_fermi_level_percent": {"Si 3p": 57, "Ba 5d": 22, "Cu 3d": 1, "the rest": 20}, "states_at_the_fermi_level_per_eV_per_atom_of_its_element": {"Ba 5d": 0.26, "Cu 3d": 0.027, "Si 3p": 0.12}}, "structure": {"cell": {"a": 10.314, "b": 14.637, "c": 14.65}, "sites": [["Ba", "4a", 0, 0, 0], ["Ba", "4b", 0.25, 0.1142, 0.3607], ["Ba", "4b", 0.25, 0.251, 0.7365], ["Ba", "4b", 0.25, 0.3744, 0.1015], ["Cu", "4a", 0, 0, 0.4853], ["Cu", "4b", 0.25, 0.1244, 0.112], ["Si", "4b", 0.25, 0.0385, 0.8324], ["Si", "4b", 0.25, 0.1531, 0.9545], ["Si", "4b", 0.25, 0.3437, 0.5251], ["Si", "4b", 0.25, 0.3754, 0.3618], ["Si", "4b", 0.25, 0.4673, 0.6431], ["Si", "8c", 0.0567, 0.309, 0.2948], ["Si", "8c", 0.0632, 0.1892, 0.175], ["Si", "8c", 0.0647, 0.2481, 0.5525], ["Si", "8c", 0.0648, 0.4331, 0.7367], ["Si", "8c", 0.0659, 0.0646, 0.735], ["Si", "8c", 0.0661, 0.2486, 0.9213], ["Si", "8c", 0.1282, 0.4035, 0.8914], ["Si", "8c", 0.1298, 0.0935, 0.5806]], "relaxed_in": "r²SCAN", "starting_structure": "a calculated one from the Materials Project"}, "ground_state": {"method": "r²SCAN", "program": "our DFT code", "energy_above_hull_meV_per_atom": 0, "magnetic_order": "none"}, "notes_on_the_results": {"notes": ["Within 1.5 eV of the Fermi level the density of states, per eV and atom and averaged over about 0.1 eV, is highest (0.62) at the upper end of that range. Within 1.5 eV of the Fermi level it is lowest (0.024) at −0.55 eV."]}, "run_times": {"this_property": ["Our DFT code, r²SCAN single point with density of states, 2 runs (54 atoms, 4×4×4 k-mesh, 7×7×7 k-mesh for the density of states): 4.8 to 13 min each on 16 vCPUs.", "Of these, the runs added for the analysis of the shells (methods run: r²SCAN) used 3.4 vCPU-hours.", "Of these, the runs added for the analysis of the Fermi level (methods run: r²SCAN) used 77 vCPU-minutes.", "A calculation may also rest on runs that weren't added for it."]}}